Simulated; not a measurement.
{"material": "amorphous SiO₂/largely crystalline HfO₂ with an oxide layer of 50% Nb and 50% Sc", "family": "dipole layers between amorphous silica and largely crystalline hafnia", "design": {"dopant": "Sc", "codopant": "Nb", "share": 50}, "added_cations_1e14_per_cm2": {"Nb": 3.63, "Sc": 3.63}, "method": "Learned potentials made this structure. NEP89 quenched the two films, and PET-MAD relaxed them, and then, with every mass set to 25 u, melted the middle of the stack at 5000 K, held it at 3200 K for 4.5 ps, cooled it to 1400 K in 9 ps and then to 100 K, and relaxed it. r²SCAN at 500 eV (PAW, Γ point, dipole correction) then relaxed it for up to 12 steps, towards 0.12 eV/Å. Atoms tagged 0 stayed where the potentials put them, and those tagged 2 moved as one body. The undoped stacks' and crystalline oxides' values were calculated beforehand in the DFT code, with the same PAW files. A threshold shift is the vacuum step of a blank, which is the same stack with a layer of HfO₂, less this stack's.", "check_against_measurements": "This method missed its check: for six elements, differences between mean shifts were 0.32 V off, where 0.25 was allowed and predicting no change gives 0.44. That supports a large change's direction, and not its size. The other quantities are unchecked. No measured shift was compared for Nb. Measured with Sc alone, in other stacks: −0.05 V for a whole film of its oxide, with fixed charge taken out (Adachi et al., ECS Transactions 11(4), 157, 2007).", "limits": "There is no silicon channel, gate metal or fixed charge, and the layer was put at the interface by hand. The potentials have no explicit long-range electrostatics. PET-MAD's energies favour large dipoles more than r²SCAN's do, so it probably exaggerates differences between layers. The slab's free faces can set its gap. The melt's height is fixed by an assumed volume for each oxide, which the added thickness mostly repeats.", "note": "This is one small glass. Its step scatters from glass to glass by 0.6 to 1.2 V, depending on the layer, so only the mean of many is a prediction. A state's shares are as the DFT code divides it among the atoms, and another division would give other shares.", "zero_of_the_shifts": "The blank only adds HfO₂ to HfO₂, which should shift nothing, yet its vacuum step lies 0.26 ± 0.05 V from that of the stack with no layer, for an unknown cause. So the zero of these shifts is unsure by about that much, and those from the blank were mostly more negative than the measured ones. This layer's mean shift is negative from the blank and positive from the stack with no layer, so the calculation doesn't show which way it moves a threshold.", "threshold_shift_of_all_cells_V": {"mean": -0.1, "standard_error": 0.065, "cells": 128, "mean_from_the_stack_with_no_layer": 0.164}, "r2SCAN": {"vacuum_step_hafnia_less_silica_eV": -2.228, "slab_gap_eV": 3.415, "highest_filled_state_shares": {"O": 0.95, "Si": 0.0, "Hf": 0.05, "Nb": 0.0, "Sc": 0.0}, "lowest_empty_state_shares": {"O": 0.28, "Si": 0.0, "Hf": 0.04, "Nb": 0.62, "Sc": 0.05}, "threshold_shift_V": 0.284, "largest_force_left_eV_per_angstrom": 0.077, "dopants": {"Nb": {"effective_coordination_number": 4.95, "oxygen_bond_angstrom": 1.935, "share_of_its_oxygens_on_Si": 0.14, "share_of_its_oxygens_on_Hf": 0.71}, "Sc": {"effective_coordination_number": 4.35, "oxygen_bond_angstrom": 2.038, "share_of_its_oxygens_on_Si": 0.41, "share_of_its_oxygens_on_Hf": 0.47}}, "Si_O_Si_bridges": 43, "oxygens_on_one_Si": 10, "O_O_bonds": 0}, "structure_from_the_learned_potentials": {"cell_angstrom": [10.5, 10.5, 30.0], "elements": "O O O O O Si Si O Si Si Si Si O O O O O O Si O O O Si O Si Si O Si Si O O O O O O Si O O O O Si O O O O Si Si Si O O O Si Si Si O O O O O O O Si O O O Si O O Si Si O O Hf Hf O Hf Hf O Hf O O O O O Hf O O O O Hf O O Hf Hf Hf Hf Hf O Hf O O Hf Hf O O O O O O O O Hf O O Hf O Hf O O O O O Hf O O Hf O O O O O Hf O O O O Hf O Hf O O O Hf O Nb Nb O O Nb O O O O O Sc O O O O O Sc Nb Sc Sc O O O O", "tags": "111000101010110100111100010011000101110011101011010100111101110001110000212121122211121111122121111122212111222222222221211111122122211121121222111111111111111111111111", "positions_angstrom": [[7.228, 0.705, 9.828], [0.829, 8.075, 9.355], [8.115, 0.58, 12.844], [3.056, 2.138, 5.61], [9.836, 2.84, 7.903], [6.588, 8.017, 8.86], [8.622, 8.131, 13.727], [6.633, 6.939, 7.656], [2.463, 8.214, 9.472], [5.746, 5.693, 7.168], [7.587, 3.841, 12.589], [9.728, 3.36, 6.349], [9.309, 9.908, 10.791], [4.881, 1.075, 14.053], [7.892, 8.933, 8.705], [2.802, 0.978, 11.932], [4.562, 0.267, 6.778], [6.863, 2.815, 7.843], [7.711, 6.672, 11.15], [1.559, 3.256, 11.94], [7.31, 2.633, 11.587], [6.473, 7.236, 10.263], [1.737, 2.535, 6.444], [1.404, 1.349, 7.52], [3.181, 6.99, 7.023], [0.068, 6.731, 9.928], [0.522, 5.616, 8.852], [4.098, 9.515, 7.644], [9.491, 10.437, 12.318], [3.926, 9.393, 13.185], [2.936, 9.624, 8.796], [5.341, 8.984, 8.533], [10.031, 4.957, 6.474], [0.234, 0.972, 12.413], [1.696, 6.51, 6.622], [1.368, 1.71, 11.513], [2.809, 7.978, 11.043], [1.932, 7.633, 13.553], [3.284, 7.019, 8.658], [5.412, 4.876, 8.529], [4.143, 0.45, 12.698], [0.778, 1.643, 9.981], [7.382, 5.215, 11.781], [1.871, 3.975, 7.212], [6.797, 3.565, 14.002], [6.883, 3.196, 6.248], [2.081, 6.941, 12.062], [2.423, 4.176, 12.983], [3.531, 8.483, 6.521], [1.544, 4.528, 14.314], [0.426, 2.668, 5.488], [2.938, 8.732, 14.297], [5.512, 3.273, 8.643], [0.095, 1.511, 8.476], [8.971, 6.643, 10.108], [9.352, 6.864, 14.35], [2.876, 5.563, 12.248], [7.908, 7.715, 12.326], [6.562, 4.777, 6.119], [5.412, 0.545, 11.672], [9.818, 9.184, 13.283], [8.459, 10.23, 9.459], [9.449, 0.382, 8.378], [4.343, 6.039, 6.443], [8.344, 2.953, 5.641], [6.351, 1.583, 10.843], [5.366, 2.622, 10.088], [7.436, 8.866, 14.556], [0.892, 5.282, 7.314], [4.426, 1.811, 6.401], [4.299, 2.592, 7.824], [5.72, 2.302, 5.553], [7.362, 1.834, 24.082], [0.48, 0.076, 20.073], [2.109, 0.69, 24.501], [0.407, 3.342, 20.146], [3.861, 1.841, 24.081], [5.334, 9.968, 20.87], [0.39, 6.842, 20.616], [2.106, 5.944, 24.509], [0.358, 3.094, 22.503], [9.109, 8.384, 24.451], [5.574, 4.939, 20.848], [3.723, 7.796, 15.416], [3.962, 1.378, 20.655], [5.614, 0.69, 24.505], [10.037, 4.473, 15.833], [1.781, 1.725, 20.297], [0.39, 8.375, 19.371], [7.736, 2.336, 20.516], [2.701, 6.883, 20.466], [0.356, 5.619, 22.695], [3.856, 7.094, 24.079], [3.902, 8.509, 20.22], [9.109, 9.752, 22.972], [1.456, 3.582, 16.256], [7.238, 6.123, 20.364], [4.029, 0.588, 18.809], [9.16, 4.75, 17.809], [8.956, 4.115, 20.933], [9.106, 5.942, 24.512], [0.358, 1.837, 24.082], [5.61, 9.755, 22.976], [5.724, 2.131, 20.73], [5.608, 5.946, 24.508], [9.13, 9.789, 20.893], [8.946, 6.989, 20.87], [2.35, 9.778, 20.844], [7.361, 0.369, 22.684], [5.608, 3.132, 24.456], [9.11, 3.129, 24.464], [2.108, 9.758, 22.973], [2.106, 8.385, 24.445], [0.358, 8.345, 22.492], [7.359, 7.091, 24.081], [0.358, 0.372, 22.686], [9.108, 4.501, 22.99], [7.368, 3.092, 22.503], [5.605, 8.386, 24.451], [5.955, 7.678, 20.077], [3.86, 8.346, 22.493], [3.788, 3.438, 13.369], [0.754, 0.262, 16.11], [2.039, 4.41, 20.892], [0.323, 3.314, 18.054], [7.335, 9.38, 20.085], [9.702, 9.489, 16.092], [7.364, 8.341, 22.495], [3.858, 5.618, 22.696], [3.957, 5.889, 18.207], [3.862, 0.372, 22.689], [5.609, 4.506, 22.987], [2.111, 3.132, 24.456], [7.961, 3.157, 18.765], [9.71, 1.673, 20.349], [0.328, 10.492, 18.094], [0.357, 7.093, 24.078], [5.509, 1.842, 16.707], [3.744, 5.122, 19.998], [9.108, 0.685, 24.502], [3.57, 3.5, 16.234], [7.361, 5.618, 22.695], [2.106, 4.505, 22.985], [3.861, 3.094, 22.499], [2.977, 7.144, 17.071], [8.887, 3.025, 14.992], [8.189, 8.68, 18.432], [7.328, 0.655, 19.175], [9.86, 8.444, 17.637], [2.155, 1.607, 16.917], [3.441, 8.488, 18.292], [7.613, 5.72, 18.565], [7.868, 3.657, 16.444], [2.11, 9.946, 14.949], [6.9, 0.168, 14.261], [1.841, 5.537, 16.722], [8.02, 1.33, 15.532], [0.063, 5.379, 19.368], [9.099, 3.678, 13.213], [0.638, 6.54, 11.441], [4.969, 2.994, 14.783], [3.867, 2.057, 17.637], [0.413, 6.346, 15.328], [7.371, 1.793, 17.442], [9.647, 6.665, 17.082], [0.098, 2.043, 15.356], [3.798, 3.176, 19.154], [1.287, 7.974, 16.657]]}, "structure_after_r2SCAN": {"cell_angstrom": [10.5, 10.5, 30.0], "elements": "O O O O O Si Si O Si Si Si Si O O O O O O Si O O O Si O Si Si O Si Si O O O O O O Si O O O O Si O O O O Si Si Si O O O Si Si Si O O O O O O O Si O O O Si O O Si Si O O Hf Hf O Hf Hf O Hf O O O O O Hf O O O O Hf O O Hf Hf Hf Hf Hf O Hf O O Hf Hf O O O O O O O O Hf O O Hf O Hf O O O O O Hf O O Hf O O O O O Hf O O O O Hf O Hf O O O Hf O Nb Nb O O Nb O O O O O Sc O O O O O Sc Nb Sc Sc O O O O", "tags": "111000101010110100111100010011000101110011101011010100111101110001110000212121122211121111122121111122212111222222222221211111122122211121121222111111111111111111111111", "positions_angstrom": [[7.214, 0.702, 9.804], [0.832, 8.076, 9.353], [8.281, 0.733, 12.909], [3.056, 2.138, 5.61], [9.836, 2.84, 7.903], [6.588, 8.017, 8.86], [8.616, 8.2, 13.696], [6.633, 6.939, 7.656], [2.463, 8.218, 9.466], [5.746, 5.693, 7.168], [7.662, 3.862, 12.546], [9.728, 3.36, 6.349], [9.302, 9.963, 10.801], [4.87, 1.143, 14.11], [7.892, 8.933, 8.705], [2.915, 1.058, 11.87], [4.562, 0.267, 6.778], [6.863, 2.815, 7.843], [7.71, 6.701, 11.152], [1.608, 3.292, 11.912], [7.442, 2.685, 11.487], [6.468, 7.246, 10.265], [1.737, 2.535, 6.444], [1.404, 1.349, 7.52], [3.181, 6.99, 7.023], [0.074, 6.734, 9.93], [0.522, 5.616, 8.852], [4.098, 9.515, 7.644], [9.576, 10.487, 12.316], [3.951, 9.463, 13.16], [2.936, 9.624, 8.796], [5.341, 8.984, 8.533], [10.031, 4.957, 6.474], [0.379, 0.944, 12.4], [1.696, 6.51, 6.622], [1.447, 1.743, 11.479], [2.81, 8.023, 11.04], [1.94, 7.705, 13.551], [3.284, 7.019, 8.658], [5.412, 4.876, 8.529], [4.202, 0.525, 12.717], [0.794, 1.666, 9.972], [7.382, 5.255, 11.8], [1.871, 3.975, 7.212], [6.867, 3.51, 13.947], [6.883, 3.196, 6.248], [2.087, 6.993, 12.063], [2.462, 4.222, 12.956], [3.531, 8.483, 6.521], [1.574, 4.558, 14.281], [0.426, 2.668, 5.488], [2.946, 8.832, 14.27], [5.512, 3.273, 8.643], [0.095, 1.511, 8.476], [8.979, 6.657, 10.123], [9.307, 6.929, 14.357], [2.895, 5.624, 12.242], [7.892, 7.768, 12.31], [6.562, 4.777, 6.119], [5.553, 0.628, 11.787], [9.853, 9.193, 13.24], [8.456, 10.235, 9.455], [9.449, 0.382, 8.378], [4.343, 6.039, 6.443], [8.344, 2.953, 5.641], [6.416, 1.63, 10.834], [5.384, 2.634, 10.1], [7.466, 9.001, 14.514], [0.892, 5.282, 7.314], [4.426, 1.811, 6.401], [4.299, 2.592, 7.824], [5.72, 2.302, 5.553], [7.363, 2.018, 24.089], [0.483, 0.263, 20.072], [2.11, 0.874, 24.508], [0.417, 3.529, 20.13], [3.862, 2.025, 24.088], [5.33, 10.158, 20.878], [0.393, 7.019, 20.631], [2.107, 6.128, 24.516], [0.36, 3.278, 22.51], [9.11, 8.568, 24.458], [5.587, 5.116, 20.857], [3.729, 7.934, 15.41], [3.972, 1.551, 20.668], [5.615, 0.874, 24.512], [10.063, 4.611, 15.804], [1.779, 1.916, 20.278], [0.384, 8.546, 19.39], [7.744, 2.539, 20.511], [2.709, 7.075, 20.49], [0.358, 5.803, 22.702], [3.858, 7.278, 24.086], [3.911, 8.69, 20.211], [9.111, 9.936, 22.979], [1.48, 3.719, 16.228], [7.25, 6.296, 20.368], [4.032, 0.769, 18.815], [9.169, 4.936, 17.778], [8.944, 4.315, 20.935], [9.108, 6.126, 24.519], [0.359, 2.021, 24.089], [5.611, 9.939, 22.983], [5.731, 2.304, 20.738], [5.61, 6.13, 24.515], [9.133, 9.976, 20.901], [8.948, 7.172, 20.889], [2.366, 9.977, 20.847], [7.362, 0.553, 22.691], [5.609, 3.316, 24.463], [9.111, 3.313, 24.471], [2.109, 9.942, 22.98], [2.107, 8.569, 24.452], [0.359, 8.529, 22.499], [7.361, 7.275, 24.088], [0.359, 0.556, 22.693], [9.11, 4.685, 22.996], [7.369, 3.276, 22.51], [5.606, 8.57, 24.458], [5.976, 7.865, 20.074], [3.861, 8.53, 22.5], [3.847, 3.514, 13.339], [0.809, 0.394, 16.116], [2.03, 4.606, 20.902], [0.344, 3.504, 18.042], [7.348, 9.561, 20.084], [9.733, 9.639, 16.089], [7.365, 8.525, 22.502], [3.859, 5.802, 22.703], [3.928, 6.065, 18.246], [3.863, 0.556, 22.696], [5.61, 4.69, 22.994], [2.112, 3.315, 24.463], [7.98, 3.351, 18.758], [9.716, 1.866, 20.334], [0.318, 10.653, 18.098], [0.358, 7.277, 24.085], [5.531, 2.026, 16.742], [3.75, 5.295, 20.023], [9.109, 0.869, 24.509], [3.583, 3.63, 16.207], [7.362, 5.802, 22.702], [2.107, 4.688, 22.992], [3.862, 3.278, 22.506], [2.975, 7.315, 17.071], [8.91, 3.139, 14.985], [8.204, 8.859, 18.438], [7.349, 0.846, 19.194], [9.872, 8.613, 17.644], [2.19, 1.734, 16.908], [3.463, 8.663, 18.287], [7.648, 5.918, 18.567], [7.881, 3.821, 16.411], [2.105, 10.054, 14.889], [6.959, 0.309, 14.225], [1.86, 5.71, 16.655], [8.036, 1.456, 15.567], [0.059, 5.566, 19.371], [9.164, 3.776, 13.199], [0.648, 6.568, 11.448], [4.992, 3.077, 14.78], [3.888, 2.238, 17.657], [0.413, 6.476, 15.283], [7.396, 1.968, 17.452], [9.68, 6.834, 17.051], [0.114, 2.156, 15.368], [3.802, 3.364, 19.174], [1.314, 8.179, 16.717]]}, "run_times": ["melt and quench of 2 cells with the learned potential PET-MAD, 64 runs (168 atoms): 2,104 to 5,550 s each on 4 vCPUs (AMD EPYC, Intel Xeon).", "r²SCAN relaxation, 128 runs (168 atoms): 101 to 1,248 s each on 16 vCPUs (AMD EPYC, Intel Xeon).", "HSE06 single point, 4 runs (168 atoms): 422 to 907 s each on 16 vCPUs (AMD EPYC, Intel Xeon)."]}